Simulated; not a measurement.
{"material": "amorphous SiO₂/largely crystalline HfO₂ with an oxide layer of 50% Lu and 50% V", "family": "dipole layers between amorphous silica and largely crystalline hafnia", "design": {"dopant": "V", "codopant": "Lu", "share": 50}, "added_cations_1e14_per_cm2": {"Lu": 3.63, "V": 3.63}, "method": "Learned potentials made this structure. NEP89 quenched the two films, and PET-MAD relaxed them, and then, with every mass set to 25 u, melted the middle of the stack at 5000 K, held it at 3200 K for 4.5 ps, cooled it to 1400 K in 9 ps and then to 100 K, and relaxed it. r²SCAN at 500 eV (PAW, Γ point, dipole correction) then relaxed it for up to 12 steps, towards 0.12 eV/Å. Atoms tagged 0 stayed where the potentials put them, and those tagged 2 moved as one body. The undoped stacks' and crystalline oxides' values were calculated beforehand in the DFT code, with the same PAW files. A threshold shift is the vacuum step of a blank, which is the same stack with a layer of HfO₂, less this stack's.", "check_against_measurements": "This method missed its check: for six elements, differences between mean shifts were 0.32 V off, where 0.25 was allowed and predicting no change gives 0.44. That supports a large change's direction, and not its size. The other quantities are unchecked. No measured shift was compared for Lu. No measured shift was compared for V.", "limits": "There is no silicon channel, gate metal or fixed charge, and the layer was put at the interface by hand. The potentials have no explicit long-range electrostatics. PET-MAD's energies favour large dipoles more than r²SCAN's do, so it probably exaggerates differences between layers. The slab's free faces can set its gap. The melt's height is fixed by an assumed volume for each oxide, which the added thickness mostly repeats.", "note": "This is one small glass. Its step scatters from glass to glass by 0.6 to 1.2 V, depending on the layer, so only the mean of many is a prediction. A state's shares are as the DFT code divides it among the atoms, and another division would give other shares.", "zero_of_the_shifts": "The blank only adds HfO₂ to HfO₂, which should shift nothing, yet its vacuum step lies 0.26 ± 0.05 V from that of the stack with no layer, for an unknown cause. So the zero of these shifts is unsure by about that much, and those from the blank were mostly more negative than the measured ones. This layer's mean shift is negative from the blank and positive from the stack with no layer, so the calculation doesn't show which way it moves a threshold.", "threshold_shift_of_all_cells_V": {"mean": -0.132, "standard_error": 0.076, "cells": 128, "mean_from_the_stack_with_no_layer": 0.132}, "r2SCAN": {"vacuum_step_hafnia_less_silica_eV": 0.576, "slab_gap_eV": 1.776, "highest_filled_state_shares": {"O": 0.95, "Si": 0.0, "Hf": 0.05, "Lu": 0.0, "V": 0.0}, "lowest_empty_state_shares": {"O": 0.26, "Si": 0.0, "Hf": 0.01, "Lu": 0.01, "V": 0.71}, "threshold_shift_V": -2.184, "largest_force_left_eV_per_angstrom": 0.071, "dopants": {"Lu": {"effective_coordination_number": 5.06, "oxygen_bond_angstrom": 2.187, "share_of_its_oxygens_on_Si": 0.16, "share_of_its_oxygens_on_Hf": 0.68}, "V": {"effective_coordination_number": 3.96, "oxygen_bond_angstrom": 1.731, "share_of_its_oxygens_on_Si": 0.0, "share_of_its_oxygens_on_Hf": 0.82}}, "Si_O_Si_bridges": 46, "oxygens_on_one_Si": 3, "O_O_bonds": 0}, "structure_from_the_learned_potentials": {"cell_angstrom": [10.5, 10.5, 29.0], "elements": "O O O Si O Si O Si O O O Si Si O Si O Si O O Si O O O Si Si O O O Si Si O Si O Si O Si O Si O Si O O Si O Si O O O O Si O O O O O O O O O O Si O Si O Si O O O O O Si O Hf Hf O Hf O O O O O O Hf O Hf Hf O Hf O Hf O O O O O Hf Hf Hf O O Hf O Hf O O O O Hf Hf O O O Hf O O O Hf O O Hf O O O Hf O O O O O O Hf O Hf O O O Hf O O Hf O O Hf O Lu V O O V O Lu O O O O O O V Lu O O V Lu O O O O O", "tags": "111010011010001111101001000000111001010101100100101101010011110010001110222112122122121111221112111212121121212122121122212221212111212212121221111111111111111111111111", "positions_angstrom": [[2.535, 5.749, 9.688], [0.004, 2.662, 11.018], [4.534, 0.36, 9.637], [3.048, 6.274, 8.257], [5.672, 5.962, 9.744], [3.704, 4.766, 5.792], [3.866, 1.414, 7.302], [4.625, 0.267, 11.279], [0.554, 9.158, 11.936], [5.513, 8.206, 5.177], [6.561, 4.797, 11.893], [8.765, 9.824, 6.11], [5.03, 0.634, 8.119], [2.208, 0.648, 5.353], [2.075, 8.981, 11.345], [6.029, 9.976, 11.608], [5.656, 7.271, 8.783], [8.351, 8.582, 11.418], [8.013, 2.758, 11.908], [8.962, 6.721, 6.301], [4.092, 5.527, 11.845], [8.94, 5.704, 7.581], [10.147, 10.12, 5.265], [2.621, 5.894, 11.292], [7.987, 1.631, 8.096], [7.657, 6.452, 5.33], [0.04, 3.918, 8.738], [5.44, 9.821, 7.228], [5.764, 9.775, 5.62], [8.961, 4.293, 8.377], [3.314, 9.886, 11.896], [6.741, 8.61, 11.156], [0.844, 1.281, 8.868], [3.611, 1.467, 5.702], [2.461, 5.691, 5.189], [5.575, 5.917, 11.369], [8.666, 0.412, 7.3], [9.015, 1.824, 11.131], [1.766, 6.825, 7.436], [0.846, 10.148, 8.9], [6.324, 6.992, 7.374], [8.307, 4.466, 9.877], [1.568, 3.236, 11.781], [6.371, 1.542, 8.169], [6.106, 6.777, 5.769], [9.248, 0.444, 11.868], [8.414, 3.063, 7.447], [5.112, 5.533, 5.366], [1.996, 9.425, 9.775], [1.471, 6.856, 5.827], [6.45, 8.443, 9.558], [9.962, 9.653, 9.608], [4.819, 0.511, 5.025], [1.594, 4.84, 12.01], [8.879, 8.308, 6.706], [1.829, 2.266, 12.952], [3.632, 4.993, 7.412], [3.628, 3.132, 5.379], [2.356, 7.432, 11.645], [8.595, 1.613, 9.598], [9.651, 9.514, 11.209], [6.039, 7.373, 11.928], [1.202, 9.896, 5.772], [1.726, 8.403, 5.292], [8.067, 4.367, 11.533], [1.096, 9.805, 7.376], [4.09, 7.516, 8.455], [7.354, 10.024, 5.293], [9.115, 5.021, 12.524], [2.202, 3.048, 10.258], [0.816, 2.738, 9.486], [10.402, 6.494, 5.559], [4.06, 9.458, 23.541], [9.316, 9.454, 23.553], [5.206, 0.705, 23.975], [3.066, 9.53, 19.767], [3.936, 4.202, 19.565], [0.28, 2.453, 22.156], [1.712, 10.064, 18.227], [5.532, 5.957, 22.156], [5.202, 4.208, 23.97], [4.151, 7.674, 19.74], [4.056, 5.955, 23.54], [8.062, 2.454, 21.97], [2.413, 9.742, 16.345], [1.397, 0.705, 22.438], [9.622, 2.523, 19.422], [0.142, 7.585, 18.737], [0.333, 6.498, 14.558], [7.739, 5.902, 19.82], [0.283, 9.455, 22.158], [8.057, 5.957, 21.969], [5.187, 4.536, 16.503], [9.744, 1.287, 16.932], [3.691, 6.373, 17.649], [1.392, 7.704, 22.434], [7.033, 5.276, 16.726], [3.054, 2.428, 19.683], [7.022, 7.71, 20.408], [2.766, 0.71, 23.913], [0.24, 0.908, 18.918], [10.459, 7.7, 23.968], [2.871, 5.839, 19.723], [5.202, 7.706, 23.971], [4.11, 0.677, 19.794], [8.647, 7.818, 18.114], [8.02, 0.706, 23.931], [5.466, 0.277, 17.082], [4.057, 2.455, 23.543], [7.0, 0.619, 20.311], [2.805, 5.952, 21.951], [4.013, 9.184, 17.718], [1.393, 4.203, 22.436], [2.811, 9.466, 21.953], [9.76, 9.691, 19.383], [5.537, 9.458, 22.161], [0.104, 4.234, 18.674], [7.727, 3.867, 15.476], [2.762, 4.207, 23.909], [9.314, 2.451, 23.553], [0.277, 5.952, 22.152], [8.279, 4.562, 18.174], [8.017, 7.706, 23.926], [6.648, 4.206, 22.452], [10.459, 4.202, 23.97], [6.808, 4.265, 20.394], [2.81, 2.453, 21.952], [1.462, 4.232, 20.291], [2.763, 7.707, 23.903], [1.484, 2.511, 18.334], [7.797, 9.405, 19.757], [9.755, 5.985, 19.642], [9.311, 5.952, 23.552], [5.505, 2.015, 15.297], [8.016, 4.205, 23.926], [8.066, 9.463, 21.97], [7.667, 8.416, 16.413], [10.463, 0.702, 23.973], [1.53, 7.848, 20.2], [6.652, 0.707, 22.455], [1.628, 1.037, 15.703], [5.536, 2.456, 22.162], [6.647, 7.706, 22.453], [6.95, 10.23, 15.736], [7.512, 2.51, 19.525], [0.329, 8.04, 15.163], [6.173, 6.215, 18.505], [5.86, 7.455, 16.418], [4.891, 7.393, 17.987], [8.195, 6.475, 15.656], [7.808, 1.756, 15.683], [6.592, 9.374, 18.11], [4.056, 10.423, 15.504], [1.33, 5.902, 18.342], [4.122, 2.01, 17.626], [0.174, 3.896, 16.534], [1.658, 8.963, 14.59], [0.331, 2.217, 15.962], [3.518, 1.432, 13.956], [0.88, 8.078, 16.839], [4.587, 1.575, 12.158], [4.47, 3.036, 16.242], [9.416, 4.866, 14.597], [9.33, 8.862, 15.189], [9.857, 2.401, 14.611], [1.585, 0.762, 20.379], [3.166, 3.187, 15.231], [6.887, 1.712, 17.602]]}, "structure_after_r2SCAN": {"cell_angstrom": [10.5, 10.5, 29.0], "elements": "O O O Si O Si O Si O O O Si Si O Si O Si O O Si O O O Si Si O O O Si Si O Si O Si O Si O Si O Si O O Si O Si O O O O Si O O O O O O O O O O Si O Si O Si O O O O O Si O Hf Hf O Hf O O O O O O Hf O Hf Hf O Hf O Hf O O O O O Hf Hf Hf O O Hf O Hf O O O O Hf Hf O O O Hf O O O Hf O O Hf O O O Hf O O O O O O Hf O Hf O O O Hf O O Hf O O Hf O Lu V O O V O Lu O O O O O O V Lu O O V Lu O O O O O", "tags": "111010011010001111101001000000111001010101100100101101010011110010001110222112122122121111221112111212121121212122121122212221212111212212121221111111111111111111111111", "positions_angstrom": [[2.534, 5.779, 9.691], [0.071, 2.654, 10.995], [4.557, 0.299, 9.603], [3.048, 6.274, 8.257], [5.664, 5.959, 9.745], [3.704, 4.766, 5.792], [3.866, 1.414, 7.302], [4.708, 0.27, 11.237], [0.608, 9.237, 11.932], [5.513, 8.206, 5.177], [6.57, 4.771, 11.883], [8.765, 9.824, 6.11], [5.03, 0.634, 8.119], [2.208, 0.648, 5.353], [2.138, 9.05, 11.344], [6.099, 9.968, 11.585], [5.659, 7.268, 8.789], [8.408, 8.589, 11.417], [8.171, 2.878, 11.975], [8.962, 6.721, 6.301], [4.099, 5.546, 11.842], [8.94, 5.704, 7.581], [10.147, 10.12, 5.265], [2.635, 5.949, 11.292], [7.987, 1.631, 8.096], [7.657, 6.452, 5.33], [0.04, 3.918, 8.738], [5.44, 9.821, 7.228], [5.764, 9.775, 5.62], [8.961, 4.293, 8.377], [3.417, 9.91, 11.824], [6.798, 8.596, 11.153], [0.874, 1.303, 8.818], [3.611, 1.467, 5.702], [2.461, 5.691, 5.189], [5.594, 5.912, 11.372], [8.666, 0.412, 7.3], [9.053, 1.876, 11.137], [1.766, 6.825, 7.436], [0.865, 10.17, 8.899], [6.324, 6.992, 7.374], [8.274, 4.47, 9.842], [1.615, 3.293, 11.707], [6.371, 1.542, 8.169], [6.106, 6.777, 5.769], [9.251, 0.486, 11.862], [8.414, 3.063, 7.447], [5.112, 5.533, 5.366], [2.017, 9.464, 9.766], [1.471, 6.856, 5.827], [6.491, 8.416, 9.555], [9.98, 9.706, 9.617], [4.819, 0.511, 5.025], [1.584, 4.893, 11.983], [8.879, 8.308, 6.706], [2.058, 2.314, 12.8], [3.632, 4.993, 7.412], [3.628, 3.132, 5.379], [2.402, 7.492, 11.622], [8.586, 1.655, 9.613], [9.685, 9.557, 11.221], [6.099, 7.355, 11.922], [1.202, 9.896, 5.772], [1.726, 8.403, 5.292], [8.107, 4.466, 11.503], [1.096, 9.805, 7.376], [4.09, 7.516, 8.455], [7.354, 10.024, 5.293], [9.163, 5.316, 12.299], [2.229, 3.128, 10.175], [0.846, 2.749, 9.449], [10.402, 6.494, 5.559], [4.395, 10.201, 23.211], [9.652, 10.196, 23.223], [5.542, 1.448, 23.645], [3.398, 10.238, 19.453], [4.249, 4.939, 19.244], [0.615, 3.196, 21.827], [2.0, 10.689, 17.932], [5.867, 6.7, 21.826], [5.538, 4.951, 23.64], [4.483, 8.362, 19.432], [4.391, 6.697, 23.211], [8.398, 3.196, 21.64], [2.734, 10.369, 16.083], [1.733, 1.448, 22.109], [9.966, 3.238, 19.1], [0.469, 8.322, 18.41], [0.638, 7.204, 14.154], [8.086, 6.655, 19.505], [0.618, 10.198, 21.828], [8.393, 6.7, 21.64], [5.519, 5.325, 16.088], [10.082, 1.996, 16.624], [4.015, 7.086, 17.312], [1.727, 8.447, 22.105], [7.376, 6.035, 16.415], [3.367, 3.169, 19.348], [7.34, 8.454, 20.07], [3.101, 1.453, 23.584], [0.575, 1.627, 18.604], [10.795, 8.442, 23.638], [3.172, 6.565, 19.407], [5.537, 8.448, 23.642], [4.432, 1.402, 19.372], [8.973, 8.523, 17.776], [8.356, 1.448, 23.602], [5.79, 1.023, 16.83], [4.392, 3.197, 23.213], [7.313, 1.363, 19.982], [3.14, 6.694, 21.622], [4.345, 9.865, 17.438], [1.729, 4.946, 22.106], [3.146, 10.209, 21.624], [10.073, 10.423, 19.058], [5.873, 10.201, 21.832], [0.409, 4.981, 18.348], [8.066, 4.58, 15.209], [3.098, 4.949, 23.58], [9.649, 3.194, 23.223], [0.612, 6.695, 21.823], [8.654, 5.323, 17.861], [8.352, 8.448, 23.597], [6.983, 4.948, 22.122], [10.794, 4.945, 23.641], [7.155, 5.013, 20.064], [3.145, 3.196, 21.622], [1.782, 4.951, 19.95], [3.098, 8.45, 23.574], [1.807, 3.217, 17.975], [8.122, 10.154, 19.456], [10.105, 6.742, 19.347], [9.647, 6.694, 23.222], [5.825, 2.751, 14.977], [8.351, 4.947, 23.596], [8.401, 10.206, 21.641], [8.004, 9.16, 16.096], [10.799, 1.445, 23.644], [1.87, 8.567, 19.872], [6.987, 1.449, 22.126], [1.994, 1.71, 15.517], [5.872, 3.198, 21.833], [6.982, 8.449, 22.123], [7.252, 10.969, 15.436], [7.865, 3.254, 19.219], [0.64, 8.744, 14.792], [6.479, 6.887, 18.204], [6.24, 8.16, 16.132], [5.222, 8.077, 17.704], [8.553, 7.194, 15.324], [8.145, 2.464, 15.382], [6.948, 10.127, 17.79], [4.403, 11.07, 15.268], [1.648, 6.63, 17.998], [4.466, 2.822, 17.282], [0.494, 4.616, 16.221], [2.003, 9.662, 14.284], [0.707, 2.914, 15.693], [3.904, 2.026, 13.806], [1.166, 8.757, 16.478], [4.779, 1.67, 11.946], [4.798, 3.822, 15.885], [9.763, 5.537, 14.331], [9.658, 9.594, 14.825], [10.278, 3.101, 14.3], [1.934, 1.503, 20.038], [3.472, 3.918, 14.871], [7.226, 2.457, 17.289]]}, "run_times": ["melt and quench of 2 cells with the learned potential PET-MAD, 64 runs (168 atoms): 2,407 to 5,410 s each on 4 vCPUs (AMD EPYC, Intel Xeon).", "r²SCAN relaxation, 128 runs (168 atoms): 108 to 1,601 s each on 16 vCPUs (AMD EPYC, Intel Xeon).", "HSE06 single point, 4 runs (168 atoms): 664 to 1,218 s each on 16 vCPUs (AMD EPYC, Intel Xeon)."]}